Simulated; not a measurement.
{"property": "capture of carriers at a defect's level", "host": "4H-SiC", "formula": "SiC", "space_group": "P6_3mc", "defect": "Ir on a site of Si", "symbol": "Ir_Si", "level": "(0/-1)", "lies_on": "the hexagonal site of Si", "series": ["Capture at the levels of Ir_Si in 4H-SiC", "Capture at the (0/-1) level of Ir_Si in 4H-SiC, alone and with a neighbouring defect", "Capture at the (0/-1) level of defects on a site of Si in 4H-SiC", "Capture at the (0/-1) level of Ir on a group-IV site, in several hosts"], "method": "Every value is calculated by DFT, and not measured, in our plane-wave PAW DFT code. Each is under its method's name: the screened hybrid HSE06; DD-r²SCAN, which is r²SCAN with a share of 1/ε∞ = 0.151 of unscreened exact exchange; the middle-range hybrid HISS; or plain r²SCAN, whose gap is too narrow. The cell has 160 sites, on r²SCAN's lattice, with a shifted 2×2×2 k-mesh and smooth cutoffs centred on 390 eV (HSE06 and HISS) and 570 eV (DD-r²SCAN and r²SCAN). Each charge's start came from a search of many sites, shapes and spins in r²SCAN and HSE06. HSE06 relaxed those starts. To find two states that a downhill path joins, one charge's structure is then given the other charge and relaxed. Each method relaxed both states at those spins, and followed each along the line through the minima, with closed shells kept unpolarised. Lower electronic states were searched for at both minima's structures, and not at the other points. The points take a looser SCF tolerance than the default, which moved a test's energy by under 0.2 meV. Where the carrier leaves its orbital on the defect, the difference of the two curves is extended as a straight line. Levels have Kumagai and Oba's correction (Phys. Rev. B 89, 195205), and count from that method's own band edges. The ions beyond the cell are added, as a second vibration that a point charge displaces, to the relaxation energies, Huang–Rhys factors, light, barriers and cross-sections. Cross-sections follow Alkauskas, Yan and Van de Walle (Phys. Rev. B 90, 075202), on each method's anharmonic curves. All take HSE06's electron–phonon coupling with the bands within 26 meV of the edge, uncorrected for the cell's charge, and a point charge's Sommerfeld factor at HSE06's harmonic mean mass. That analysis is by our own code. There is no spin–orbit coupling, dispersion term, vibrational entropy or narrowing of the gap by vibrations.", "lab_check": {"result": "This kind missed most of the marks that were set before it was compared with measurements. Only its levels passed. The figures are HSE06's, mostly for Si, Ge and GaN, and no gate oxide or silicon nitride was checked.", "levels": "Passed in HSE06 and DD-r²SCAN, and missed in the other two. 55 of 57 were found, and missed by 0.13 eV on average (10% of the gap), and by up to 0.67. DD-r²SCAN's missed by 0.13, HISS's by 0.18 and r²SCAN's by 0.28. Differences within a host missed by 0.14 eV, which is 90% of their mean size, though those over 0.2 eV had the right sign in 93% of pairs. The only three in oxides (Ga₂O₃ and ZnO) were all about 0.4 eV too shallow (34 to 71% of their depth). HSE06's gaps of GaN and AlN are 8% too narrow, and the other hybrids' 5 to 16% too wide. Oxides' gaps may be further off.", "relaxation_energies": "Missed. 20 were too large by 0.17 eV on average (53% of the measured mean), as an offset and not a factor, and the other hybrids' were larger still. In GaN about 0.07 eV of that comes from how the measured ones are defined. Changes within a host were good to 28%, and those over 0.1 eV had the right sign in 96% of pairs. Ten phonon energies were 37% too low, largely as they leave out the ions beyond the cell.", "light": "Missed. All 16 energies were too low, by 0.45 eV on average (17%; DD-r²SCAN's missed by 12% and HISS's by 11%) and by up to 1.3 in ZnO, though changes over 0.2 eV within a host all had the right sign. Ten widths in GaN were within 11% on average, but their order was unreliable.", "cross_sections": "Missed badly. 30 of 44 got a value. The 16 that release under three times their relaxation energy were off by a median factor of 10, and by up to 10⁵. The other 14 were off by a median factor of about 6,000, and by up to 10¹⁰ or more, nearly all too low, as were all 7 at attractive centres.", "barriers": "Missed. The cross-sections' own had a value for only 11, which missed by 0.02 eV on average, or as much as their size. Of the 16 classical barriers on the curves, 8 were under 0.1 eV, and the rest were 0.12 to 2.3 eV. So a high barrier or a small cross-section here doesn't show that the real capture is slow."}, "known_error": "A random sample, of 69 levels of 25 defects, was repeated in HSE06 in a cell about twice as large, at one k-point. In gaps over 2 eV the levels moved by 0.3% of the gap on average, the relaxation energies by 1.5% of their mean and the barriers by 5% of theirs. In narrower gaps those were 1.3%, 7% and 27%, the last mostly in a few cases. Cross-sections typically moved under twofold, but at worst by over 10⁵ (in Ge). By the later, fuller set of those repeats, about one in nine distances between the minima, and one in seven Huang–Rhys factors, moved by 10% or more. Searching 26 crossings in all coordinates changed their barriers by about 20% of their mean, and lowered 5 by over 0.1 eV. In a small cell, VASP's HSE06 repeated 172 sums of the two relaxation energies to 0.3% of their mean in the wider gaps, and to 0.5% in the narrower. In one more it ended in another electronic state, and was 55% higher. A barrier that rests on an extended curve is rough. Searching 47 defects again, with three times the random moves, found a state that was over 0.1 eV lower at 5 of their 154 stable charges (3%), all in oxides.", "definitions": "Q is the mass-weighted distance along the straight line from the higher charge's minimum (x = 0) to the lower's (x = 1). A charge's relaxation energy is its energy at the other's structure above its own minimum. Its phonon energy is from the cell's curvature along Q about that minimum, and its Huang–Rhys factor counts the phonons in its relaxation. A barrier on the curves is the least classical energy at which the two states meet, with the carrier at its band's edge. Tunnelling or a crossing off the line can make a real activation energy far lower, and a repulsive centre's field adds to it. Marcus's is (released − λ)²/4λ, for the mean relaxation energy λ, where the two are within twofold. A capture is inverted if it releases more than the final charge's relaxation energy. Light's energies are vertical ones, between the level and that band's edge. They're given where they lie in the gap and both charges keep the carrier on the defect, and don't show that it glows. A width is at half height, for a Gaussian. It takes one vibration along the line for all those in the cell, and so is narrower than they would give wherever soft and stiff ones both take part. A cross-section is for direct capture by many phonons alone, into one final structure, and is the coefficient over √(3kT/m), with the density-of-states mass. It leaves out capture through excited or hydrogen-like states, other vibrations, Auger capture and light, so a real one can be far larger. The carrier is taken to be in its band, though many oxides trap holes by themselves. A host's atom between the sites, with an empty site beside it, has sometimes just swung aside by about 1 Å, with its bonds whole. A small v is a vacancy.", "band_gap_eV": {"HSE06": 3.14, "DD-r²SCAN": 3.5, "HISS": 3.68, "r²SCAN": 2.61}, "level_above_valence_band_eV": {"HSE06": 2.3, "DD-r²SCAN": 2.46, "HISS": 2.58, "r²SCAN": 1.98}, "distance_between_the_minima_u½Å": {"HSE06": 0.7, "DD-r²SCAN": 0.64, "HISS": 0.74, "r²SCAN": 0.6}, "longest_move_of_an_atom_Å": {"HSE06": 0.07, "DD-r²SCAN": 0.08, "HISS": 0.08, "r²SCAN": 0.07}, "part_of_each_relaxation_energy_from_ions_beyond_the_cell_eV": 0.09, "states": [{"charge": 0, "net_spin_μB": 1, "structure_in_HSE06": "One Ir lies on a 4-fold site of Si, with 4 C at 1.99 to 2.06 Å.", "relaxation_energy_eV": {"HSE06": 0.29, "DD-r²SCAN": 0.3, "HISS": 0.33, "r²SCAN": 0.26}, "phonon_energy_meV": {"HSE06": 58, "DD-r²SCAN": 65, "HISS": 60, "r²SCAN": 63}, "Huang_Rhys_factor": {"HSE06": 4.2, "DD-r²SCAN": 3.9, "HISS": 4.7, "r²SCAN": 3.5}}, {"charge": -1, "net_spin_μB": 2, "structure_in_HSE06": "One Ir lies on a 4-fold site of Si, with 4 C at 2.02 to 2.07 Å.", "relaxation_energy_eV": {"HSE06": 0.29, "DD-r²SCAN": 0.3, "HISS": 0.33, "r²SCAN": 0.27}, "phonon_energy_meV": {"HSE06": 60, "DD-r²SCAN": 66, "HISS": 62, "r²SCAN": 65}, "Huang_Rhys_factor": {"HSE06": 4.2, "DD-r²SCAN": 3.9, "HISS": 4.6, "r²SCAN": 3.5}}], "electron_capture": {"reaction": "Ir_Si(0) + e⁻ → Ir_Si(-1)", "centre": "neutral", "energy_released_eV": {"HSE06": 0.84, "DD-r²SCAN": 1.05, "HISS": 1.11, "r²SCAN": 0.63}, "barrier_rests_on_an_extended_curve_in": "HSE06, DD-r²SCAN, HISS and r²SCAN", "Marcus's_barrier_eV": {"HSE06": 0.25, "DD-r²SCAN": 0.47, "HISS": 0.46, "r²SCAN": 0.12}, "emitted_light_eV": {"HSE06": 0.54, "DD-r²SCAN": 0.75, "HISS": 0.77, "r²SCAN": 0.36}, "its_width_at_0_K_eV": {"HSE06": 0.35, "DD-r²SCAN": 0.37, "HISS": 0.37}, "absorbed_light_that_frees_the_carrier_eV": {"HSE06": 1.13, "DD-r²SCAN": 1.34, "HISS": 1.43, "r²SCAN": 0.89}, "direct_multiphonon_cross_section_at_300_K_cm²": {"HSE06": 9.3e-17, "DD-r²SCAN": 8.1e-18, "HISS": 7.5e-18, "r²SCAN": 4.4e-16}, "its_range_among_the_hybrids_in_decades": 1.1, "in_HSE06": {"coupling_eV_per_u½Å": 0.052, "coupling_taken_at": "Ir_Si(-1)", "Sommerfeld_factor_at_300_K": 1.0, "coefficient_at_300_K_cm³_per_s": 1.8e-09, "cross_section_cm²": {"150 K": 9.8e-17, "450 K": 1.2e-16}, "its_activation_energy_near_300_K_eV": 0.01}}, "hole_capture": {"reaction": "Ir_Si(-1) + h⁺ → Ir_Si(0)", "centre": "attractive", "energy_released_eV": {"HSE06": 2.3, "DD-r²SCAN": 2.46, "HISS": 2.58, "r²SCAN": 1.98}, "barrier_rests_on_an_extended_curve_in": "HSE06, DD-r²SCAN, HISS and r²SCAN", "barrier_on_the_curves_eV": {"HSE06": "over 2.5", "DD-r²SCAN": "over 2.5", "HISS": "over 2.5", "r²SCAN": "over 2.5"}, "Marcus's_barrier_eV": {"HSE06": "over 2.5", "DD-r²SCAN": "over 2.5", "HISS": "over 2.5", "r²SCAN": "over 2.5"}, "emitted_light_eV": {"HSE06": 2.01, "DD-r²SCAN": 2.16, "HISS": 2.25, "r²SCAN": 1.71}, "its_width_at_0_K_eV": {"HSE06": 0.35, "DD-r²SCAN": 0.36, "HISS": 0.37, "r²SCAN": 0.35}, "absorbed_light_that_frees_the_carrier_eV": {"HSE06": 2.6, "DD-r²SCAN": 2.76, "HISS": 2.91, "r²SCAN": 2.25}, "doubts_on_the_cross_section": "In HSE06 the capture releases over three times its relaxation energy, where one vibration gives far too little, and other routes usually take over. An attractive centre often captures much faster through its hydrogen-like states.", "direct_multiphonon_cross_section_at_300_K_cm²": {"HSE06": "under 1e-24", "DD-r²SCAN": "under 1e-24", "HISS": "under 1e-24", "r²SCAN": "under 1e-24"}, "in_HSE06": {"coupling_eV_per_u½Å": 0.014, "coupling_taken_at": "Ir_Si(0)", "Sommerfeld_factor_at_300_K": 13.0}}, "agreement_between_methods": {"the_level_lies": {"in the gap's upper half": "HSE06, DD-r²SCAN, HISS and r²SCAN"}, "the_lower_barrier_on_the_curves_is": {"the electron's": "HSE06, DD-r²SCAN, HISS and r²SCAN"}, "the_electron's_capture_is": {"inverted": "HSE06, DD-r²SCAN, HISS and r²SCAN"}, "the_hole's_capture_is": {"inverted": "HSE06, DD-r²SCAN, HISS and r²SCAN"}, "range_of_λ_among_the_hybrids_as_percent_of_its_mean": 12}, "atoms_in_HSE06": {"orbital_that_takes_the_carrier": "By Löwdin's projections at x = 0.5 and one k-point, which can make like atoms differ, it has 36% on Ir1 (mostly d), 15% on C3 (mostly p) and 15% on C1 (mostly p), and 4% on the half of the atoms that is furthest from the defect.", "bonds_and_near_distances_that_change_most_Å_from_0_to_-1": ["C3–Si2 1.888 → 1.829", "Si4–C1 1.888 → 1.829", "C3–Ir1 1.990 → 2.034", "C1–Ir1 1.989 → 2.030", "C3–Si3 1.894 → 1.866", "Si1–C2 1.894 → 1.867"], "columns": "atom | place at x = 0, in Å from the defect's middle | move to x = 1, in Å | moments at x = 0 and 1, in μB | Bader charges likewise", "nearest_atoms": ["Ir1 | 0.00 0.00 0.00 | 0.01 -0.01 -0.01 | 0.40 0.84 | 0.53 0.41", "C1 | 1.62 -0.94 -0.67 | 0.07 0.01 0.00 | 0.03 0.10 | -2.22 -2.40", "C2 | 0.00 1.86 -0.70 | 0.01 0.02 -0.01 | 0.04 0.07 | -2.25 -2.34", "C3 | -1.61 -0.94 -0.69 | -0.07 0.00 0.02 | 0.04 0.10 | -2.24 -2.41", "C4 | 0.02 -0.02 2.06 | -0.01 -0.02 0.00 | 0.10 0.10 | -2.42 -2.46", "Si1 | 1.56 2.67 0.00 | -0.01 -0.02 -0.01 | 0.01 0.03 | 2.84 2.84", "Si2 | -3.10 0.00 0.01 | 0.00 0.00 0.00 | 0.01 0.05 | 2.84 2.86", "Si3 | -1.54 -2.69 0.01 | -0.01 0.02 0.00 | 0.01 0.02 | 2.84 2.84", "Si4 | 3.11 -0.01 0.01 | 0.01 0.00 -0.01 | 0.01 0.05 | 2.84 2.86", "Si5 | -1.54 -0.89 -2.56 | -0.01 0.01 0.03 | 0.03 0.04 | 2.87 2.86"]}, "curves_in_HSE06": {"columns": "x | Q in u½Å | the cell's energy in eV above its own minimum, of Ir_Si(0) | of Ir_Si(-1). Brackets mark a point that the curve leaves out, as one charge's electrons are changing their state there or before it, and a dash one that wasn't obtained.", "points": ["-3.69 | -2.59 | 2.596 | –", "-2.70 | -1.89 | 1.397 | –", "-1.75 | -1.23 | 0.596 | –", "-0.84 | -0.59 | 0.137 | (0.566)", "0.00 | 0.00 | 0.000 | 0.205", "0.25 | 0.18 | 0.013 | 0.117", "0.50 | 0.35 | 0.050 | 0.052", "0.75 | 0.53 | 0.114 | 0.013", "1.00 | 0.70 | 0.203 | 0.000", "1.82 | 1.28 | (0.612) | 0.145", "2.65 | 1.86 | – | 0.610", "3.48 | 2.44 | – | 1.410", "4.33 | 3.04 | – | 2.611"]}, "host_crystal": {"primitive_cell_Å": ["3.0779 0.0000 0.0000", "-1.5390 2.6655 0.0000", "0.0000 0.0000 10.0772"], "supercell_matrix": [[0, 4, 0], [2, -1, -1], [-5, -2, 0]], "nearest_image_Å": 12.3, "means_over_directions_in_r²SCAN": {"optical_permittivity": 6.64, "static_permittivity": 10.0, "mean_longitudinal_optical_phonon_meV": 121}, "masses_of_one_band_and_valley_in_HSE06": {"electron": {"density_of_states": 0.35, "harmonic_mean": 0.34}, "hole": {"density_of_states": 1.6, "harmonic_mean": 0.68}}}, "run_times": ["HSE06 relaxation and search for lower electronic states in our DFT code, 3 runs (160 atoms): 31 to 45 s each on one H200.", "HSE06 in our DFT code: both charges' relaxations, the points of both curves, and the searches for lower electronic states (160 atoms): 226 s on one H200.", "HSE06 relaxation of the perfect supercell, and band edges in the primitive cell, in our DFT code (160 atoms): 12 s on one H200.", "HSE06 electron–phonon couplings with the band edges in our DFT code (160 atoms): 137 s on one H200.", "DD-r²SCAN in our DFT code: both charges' relaxations, the points of both curves, and the searches for lower electronic states (160 atoms): 480 s on one H200.", "DD-r²SCAN relaxation of the perfect supercell, and band edges in the primitive cell, in our DFT code (160 atoms): 17 s on one H200.", "HISS in our DFT code: both charges' relaxations, the points of both curves, and the searches for lower electronic states (160 atoms): 426 s on one H200.", "HISS relaxation of the perfect supercell, and band edges in the primitive cell, in our DFT code (160 atoms): 33 s on one H200.", "r²SCAN in our DFT code: both charges' relaxations, the points of both curves, and the searches for lower electronic states (160 atoms): 1,770 s on 32 vCPUs (AMD EPYC).", "r²SCAN relaxation of the perfect supercell, and band edges in the primitive cell, in our DFT code (160 atoms): 28 s on 32 vCPUs (AMD EPYC)."]}